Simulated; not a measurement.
{"formula": "CsLa3CBr6", "space_group": "C2/m", "property": "relaxed structure and formation energy", "method": {"name": "r²SCAN+rVV10", "program": "dft"}, "notes": ["A learned potential took the relaxation's first steps, and DFT finished it. No distortion of lower symmetry was looked for, except any that an order of spins or orbitals brings, so the crystal may be unstable against one.", "The hull is built from a list of measured and predicted phases of these elements, in the same method. Most of those were relaxed by a learned potential and then loosely by DFT, which in a few left the potential's cell as it was.", "A label such as La1 counts that element's sites, in the structure's order."], "caution": "Some of these results are doubtful; see the notes after them.", "structure": {"cell": {"a": 9.012, "b": 17.815, "c": 9.14, "beta": 91.8}, "sites": [["Cs", "4g", 0, 0.1573, 0], ["La", "4h", 0, 0.3275, 0.5], ["La", "4i", 0.2317, 0, 0.5791], ["La", "4i", 0.4147, 0, 0.2314], ["C", "4h", 0, 0.46, 0.5], ["Br", "4i", 0.0869, 0, 0.2777], ["Br", "4i", 0.2842, 0, 0.9057], ["Br", "8j", 0.1117, 0.3338, 0.8193], ["Br", "8j", 0.1829, 0.1668, 0.6075]], "relaxed_in": "r²SCAN+rVV10", "before_relaxation": {"source": "a guess, made by putting other elements into another crystal's structure, and relaxing or resizing it with learned potentials", "space_group": "P-1", "cell": {"a": 9.135, "b": 9.246, "c": 9.949, "alpha": 88.49, "beta": 64.27, "gamma": 88.24}, "sites": [["Cs", "2i", 0.1517, 0.0002, 0.1863], ["La", "2i", 0.2363, 0.4187, 0.5008], ["La", "2i", 0.3354, 0.4969, 0.8435], ["La", "2i", 0.4131, 0.7637, 0.4987], ["C", "2i", 0.4613, 0.4993, 0.5804], ["Br", "2i", 0.029, 0.3842, 0.8339], ["Br", "2i", 0.0838, 0.7168, 0.5022], ["Br", "2i", 0.2308, 0.8139, 0.8305], ["Br", "2i", 0.2907, 0.0926, 0.4989], ["Br", "2i", 0.341, 0.4003, 0.1674], ["Br", "2i", 0.46, 0.1811, 0.8329]]}}, "values": {"formation_energy_eV_per_atom": -1.968, "energy_above_hull_meV_per_atom": 0, "cohesive_energy_eV_per_atom": 4.7, "band_gap_eV": 0.5, "gap_is_direct": false, "least_direct_gap_eV": 0.57, "density_g_per_cm3": 4.71, "volume_Å3_per_atom": 33.34, "magnetic_order": "none", "dimensions_of_bonding": 3, "is_polar": false, "nearest_neighbours_Å": {"C–C": 1.43, "La–C": 2.36, "La–Br": 3.0, "Cs–Br": 3.71}, "neighbours": {"Cs": "10 Br at 3.71 to 4.00 Å", "La1": "1 C at 2.36 Å and 6 Br (2 at 3.05, 2 at 3.06 and 2 at 3.43 Å)", "La2 and La3": "2 C at 2.64 to 2.65 Å (31° apart), 5 Br at 3.00 to 3.19 Å and 2 La at 3.58 to 3.63 Å", "C": "1 C at 1.43 Å and 5 La (1 at 2.36, 2 at 2.64 and 2 at 2.65 Å)", "Br1 and Br2": "3 La at 3.00 to 3.19 Å and 2 Cs at 3.85 to 3.91 Å", "Br3": "2 La at 3.01 and 3.06 Å (82° apart) and 2 Cs at 3.71 and 3.83 Å", "Br4": "3 La (1 at 3.02, 1 at 3.05 and 1 at 3.43 Å, the nearest two 82° apart) and 1 Cs at 4.00 Å"}, "lowest_mixture_of_other_formulas": [{"formula": "Cs2LaBr5", "space_group": "Pnma", "share_of_atoms": 0.364, "formation_energy_eV_per_atom": -2.219, "structure_is_from": "the Materials Project"}, {"formula": "La4C2Br5", "space_group": "Immm", "share_of_atoms": 0.333, "formation_energy_eV_per_atom": -1.7, "structure_is_from": "the Materials Project"}, {"formula": "La3CBr5", "space_group": "C2/c", "share_of_atoms": 0.273, "formation_energy_eV_per_atom": -1.905, "structure_is_from": "the Materials Project"}, {"formula": "LaBr", "space_group": "P6_3/mmc", "share_of_atoms": 0.03, "formation_energy_eV_per_atom": -1.605, "structure_is_by_analogy": true}], "energy_above_that_mixture_meV_per_atom": -26}, "notes_on_the_results": {"notes": ["With a gap as narrow as this crystal's, r²SCAN+rVV10 can put the wrong valley lowest, as it does in Ge.", "The crystal's relaxation began in space group P-1 with 22 atoms in the primitive cell, and ended within 0.03 Å of the higher symmetry of space group C2/m.", "Through its 1 C and 6 Br, La1 shares edges with 6 La, and corners with 2 La. Through its 2 C and 5 Br, La2 shares faces with 2 La, edges with 4 La, and corners with 4 La. Through its 2 C and 5 Br, La3 shares faces with 2 La, edges with 4 La, and corners with 2 La. That count leaves out Cs.", "The formation energy is relative to bcc Cs, double hcp La, graphite and solid Br₂.", "No other structure of this formula was found to lie lower.", "No moments survive from a start with parallel spins.", "The band gap is indirect, from the zone-boundary point k = (0.5, 0.5, −0.5) to Γ. The least direct gap lies at the zone-boundary point k = (0.5, 0.5, −0.5). Here k is in the reciprocal axes of the conventional cell.", "In r²SCAN+rVV10, a gap as narrow as this crystal's is often half the real one, or less."], "on_the_method": {"known_error": "On compounds with a large volume per atom in our tests, it missed measured formation enthalpies by 0.06 eV per atom and volumes by 1.7% on average. Its competing phases and elements may have used any of our builds. Put on one zero, their energies agreed within 0.13 meV per atom in nine of ten, but about one magnetic run in fifty ended in another state."}}, "run_times": {"relaxation_and_ground_state": ["The learned potential PET-MAD, first guess at the structure, which DFT may not use (22 atoms): 19 s on 4 vCPUs (AMD EPYC).", "r²SCAN+rVV10 single point, 2 runs (22 atoms): 22 s (18 k-points, spin-polarised) and 43 s (4×4×4 k-mesh) on 16 vCPUs (Intel Xeon).", "r²SCAN+rVV10 relaxation, 3 runs (22 atoms): from 23 s to 63 s (both of those: 36 k-points, 6 steps) on 16 vCPUs (Intel Xeon), summing to 2.0 min.", "r²SCAN+rVV10 single point with band energies, 2 runs (22 atoms, 36 k-points): 35 s (bands at 34 k-points) and 50 s (bands at 67 k-points) on 16 vCPUs (Intel Xeon).", "Together these used 73 vCPU-minutes."]}}